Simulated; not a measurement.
{"formula": "KCuOsCl6", "space_group": "C2", "property": "band gap", "method": {"name": "HSE06, without phonons or spin–orbit coupling", "program": "dft", "known_error": "In our tests on 44 magnetic insulators of 3d metals, HSE06 missed the measured gap, mostly an edge of absorption, by 0.7 eV on average, and was usually too wide."}, "notes": ["The least direct gap is taken within one spin.", "HSE06's band edges were sought on its k-mesh, at points where the ground state's bands lie at or near their edges, and where its own levels pointed to a narrower gap. So a place that symmetry doesn't fix is usually taken from those bands, and is only rough.", "HSE06 with spin–orbit coupling isn't set up here for magnets.", "Spin–orbit coupling, which is left out, may change this gap.", "Coordinates of k are in the reciprocal axes of the conventional cell.", "The remaining notes are on the crystal's structure and ground state.", "r²SCAN binds monovalent Cu in halides too weakly against divalent Cu and the metal, by 0.3 to 0.5 eV for each Cu atom in our tests against measurement. So it makes the real CuCl, CuBr and CuI unstable, and halides with less Cu too stable.", "The ground state's two gaps alone don't show whether spin–orbit coupling has inverted the bands.", "The magnetic orders were compared without spin–orbit coupling, which is strong on Os, and can change which is lowest.", "r²SCAN+rVV10 can choose the wrong magnetic order, or give one to a crystal that really has none."], "caution": "The crystal's structure or ground state is in some doubt; see the notes after the results.", "structure": {"cell": {"a": 6.431, "b": 10.547, "c": 6.784, "beta": 92.33}, "sites": [["K", "2a", 0, 0, 0], ["Cu", "2b", 0, 0.6879, 0.5], ["Os", "2b", 0, 0.3488, 0.5], ["Cl", "4c", 0.1343, 0.5178, 0.6998], ["Cl", "4c", 0.1592, 0.2034, 0.7134], ["Cl", "4c", 0.1946, 0.8409, 0.6779]], "relaxed_in": "r²SCAN+rVV10", "starting_structure": "a calculated one from the Alexandria database"}, "values": {"band_gap_eV": 0.99, "gap_type": "indirect", "valence_top_at": "near k = (0.31, 1, −0.07)", "conduction_bottom_at": "zone-boundary point k = (0, 1, 0.5)", "least_direct_gap_eV": 1.07, "least_direct_gap_at": "near k = (0.25, 1, 0.25)", "band_gap_with_spin_orbit_eV": null}, "ground_state": {"method": "r²SCAN+rVV10", "program": "dft", "energy_above_hull_meV_per_atom": 70, "band_gap_eV": 0.28, "band_gap_with_spin_orbit_eV": 0.05, "magnetic_order": "ferromagnetic", "kind_of_order_is_decided_in_this_method": false}, "notes_on_the_results": {"notes": ["Both edges belong to the minority spin.", "The remaining notes are on the crystal's structure and ground state.", "The crystal's relaxation began in space group P312 with 9 atoms in the primitive cell, and didn't keep that symmetry.", "The magnetic order is undecided, since an order that lay near or below parallel spins in rougher runs has no final run on this structure."]}, "run_times": {"this_property": ["HSE06 single point with band energies, 2 runs (9 atoms, 32 k-points, bands at 9 k-points, spin-polarised): 47 to 78 s each on 16 vCPUs (Intel Xeon).", "PBEsol+U single point, 4 runs (9 atoms, 12 k-points, spin-polarised): 12 to 25 s each on 4 vCPUs (Intel Xeon), summing to 67 s.", "PBEsol+U search for the lowest filling of the orbitals (9 atoms, 12 k-points, spin-polarised, light settings): 50 s on 4 vCPUs (Intel Xeon).", "Together these used 41 vCPU-minutes."]}}